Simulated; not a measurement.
{"formula": "Ba5In", "space_group": "P4/mmm", "property": "electric field gradients and quadrupole couplings", "method": {"name": "r²SCAN", "program": "dft", "known_error": "In our tests on 74 crystals, none a known magnet or with a U, 83 quadrupole couplings lay typically 10% from the measured ones, but small ones can be far off, and in four salts with nearly degenerate d orbitals Fe's Mössbauer splittings were mostly 1.6 to 3 times too large."}, "notes": ["The gradients are for atoms at rest. Vzz is the tensor's principal value of largest size. A coupling is the size of eQVzz/h, for the isotope's tabulated quadrupole moment Q (Stone, IAEA, INDC(NDS)-0833, 2021). A site's number counts its element's sites in the structure's order.", "Spin–orbit coupling is left out, which can move the gradients at and beside In. In our tests it moved some heavy elements' by next to nothing, and Bi's in Bi₂Se₃ by over half.", "The gradients are those of the magnetic state, whose order, uneven filling of the orbitals or slight distortion can give a site a gradient or an asymmetry that the structure's symmetry forbids. Where it makes a site's atoms differ, the largest is given. An NQR line leaves out the hyperfine field of that order, which would split it."], "caution": "Some of these results are doubtful; see the notes after them.", "structure": {"cell": {"a": 4.276, "c": 19.04}, "sites": [["Ba", "1a", 0, 0, 0], ["Ba", "2g", 0, 0, 0.3924], ["Ba", "2h", 0.5, 0.5, 0.193], ["In", "1d", 0.5, 0.5, 0.5]], "relaxed_in": "r²SCAN", "starting_structure": "a calculated one from the Alexandria database"}, "values": {"sites": {"Ba1": {"Vzz_1e21_V_per_m2": -6.02, "asymmetry": 0.0, "isotope": "137Ba", "quadrupole_coupling_size_MHz": 34.3, "highest_NQR_line_MHz": 17.2}, "Ba2": {"Vzz_1e21_V_per_m2": -0.95, "asymmetry": 0.0, "isotope": "137Ba", "quadrupole_coupling_size_MHz": 5.42, "highest_NQR_line_MHz": 2.71}, "Ba3": {"Vzz_1e21_V_per_m2": -4.82, "asymmetry": 0.0, "isotope": "137Ba", "quadrupole_coupling_size_MHz": 27.5, "highest_NQR_line_MHz": 13.8}, "In": {"Vzz_1e21_V_per_m2": -5.77, "asymmetry": 0.0, "Vzz_axis": "along c", "isotope": "115In", "quadrupole_coupling_size_MHz": 108, "highest_NQR_line_MHz": 18.0}}}, "ground_state": {"method": "r²SCAN", "program": "dft", "energy_above_hull_meV_per_atom": 24, "magnetic_order": "antiferromagnetic"}, "notes_on_the_results": {"notes": ["By Löwdin's projections, In's p orbital along the axis of Vzz holds 0.84 electrons, and the two across it 0.65 each on average. These counts move charge from anions to cations, so they compare only between sites with like neighbours, and to about 0.03 electron. In our tests an imbalance of under 0.2 electron followed the gradient poorly.", "At Ba1, Ba2 and Ba3, a coarser mesh of k-points may change the gradient by up to a quarter, or by 0.04 × 10²¹ V/m² where it is small.", "The remaining notes are on the crystal's structure and ground state.", "DFT often gives a metal weak moments that the real one lacks, so this one's may not be real."]}, "run_times": {"this_property": ["r²SCAN single point with electric field gradients, 2 runs (12 atoms, spin-polarised): 62 s (128 k-points) and 72 s (288 k-points) on 16 vCPUs (Intel Xeon).", "r²SCAN single point (12 atoms, 128 k-points, spin-polarised): 50 s on 16 vCPUs (AMD EPYC).", "Together these used 49 vCPU-minutes."]}}